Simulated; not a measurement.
{"formula": "Y0.233Sr0.767Si", "space_group": "Cmcm", "property": "random alloy", "of": {"alloy": "Y1-xSrxSi", "x": 0.767}, "method": {"name": "r²SCAN on a special quasirandom cell of 60 atoms, at 0 K and without the entropy of mixing", "program": "The DFT code, and icet 4.0 for the arrangement", "known_error": "We have no test on such alloys, and in our tests on eight alloys of two metals, the mixing energy missed the measured or fitted one by 17 meV per atom on average, and by 48 in Cu–Au."}, "notes": ["Neither end member was found to have moments, and the cell was calculated without spin.", "Our list of phases has no other structure of this formula, so none was compared."], "values": {"mixing_energy_meV_per_atom": 61.6, "interaction_parameter_eV_per_shared_site": 0.688, "formation_energy_eV_per_atom": -0.568, "density_g_per_cm3": 3.7, "volume_Å3_per_atom": 26.03, "volume_above_vegards_law_percent": -0.7}, "structure": {"cell": {"a": 4.673, "b": 11.173, "c": 3.989}, "sites": [[{"Y": 0.233, "Sr": 0.767}, "4c", 0, 0.1398, 0.25], ["Si", "4c", 0, 0.4336, 0.25]], "relaxed_in": "r²SCAN", "starting_structure": "one between the relaxed YSi and SrSi, both begun in the structure of YSi, which is a calculated one from the Materials Project"}, "ground_state": {"method": "r²SCAN", "program": "dft", "energy_above_hull_meV_per_atom": 62}, "notes_on_the_results": {"notes": ["The mixing energy takes the end members on the cell's own k-points, and would be 61.7 meV per atom with them on their usual meshes. In our tests on small cells of metals, the k-points left errors of up to 4 meV per atom in the mixing energy.", "The structure is the supercell's average, in YSi's symmetry, and the atoms lie up to 0.29 Å from its sites. A learned potential took the relaxation's first steps, and DFT finished it.", "The formation energy is relative to fcc Sr (ferromagnetic in r²SCAN, unlike the real metal; the moments lower it by about 8 meV per atom), hcp Y (ferromagnetic in r²SCAN, unlike the real metal; the moments lower it by about 40 meV per atom) and diamond Si."]}, "run_times": {"this_property": ["r²SCAN single point, 16 runs: from 2 s (4 atoms, 120 k-points, spin-polarised) to 22 s (4 atoms, 960 k-points) on 4 vCPUs, summing to 2.4 min.", "r²SCAN single point, 3 runs: from 5 s (8 atoms, 256 k-points, spin-polarised, light settings) to 2.4 min (60 atoms, 4×4×4 k-mesh) on 16 vCPUs (AMD EPYC), summing to 2.6 min.", "r²SCAN relaxation, 4 runs (4 atoms): from 7 s (448 k-points, 5 steps) to 9 s (336 k-points, 4 steps) on 4 vCPUs, summing to 32 s.", "r²SCAN relaxation, 3 runs: from 12 s (4 atoms, 2,496 k-points, 5 steps) to 2.3 min (60 atoms, 3×3×3 k-mesh, 6 steps) on 16 vCPUs, summing to 2.7 min.", "r²SCAN single point with band energies, 4 runs (4 atoms): from 8 s (480 k-points, bands at 401 k-points) to 18 s (384 k-points, bands at 316 k-points) on 4 vCPUs (AMD EPYC), summing to 44 s.", "r²SCAN single point with band energies (4 atoms, 384 k-points, bands at 1,074 k-points): 10 s on 16 vCPUs (AMD EPYC).", "The learned potential PET-MAD, first guess at the structure, which DFT may not use (4 atoms): 10 s on 4 vCPUs (AMD EPYC).", "The learned potential PET-MAD, relaxations of the shaken end members, with the choice of their supercell (60 atoms): 22 s on 4 vCPUs (Intel Xeon).", "icet and the learned potential PET-MAD, search for a special quasirandom structure, and its relaxation to start DFT from (60 atoms): 35 s on 4 vCPUs (Intel Xeon).", "Together these used 1.8 vCPU-hours.", "Its runs, timed or not, include those on its pure end members."]}}